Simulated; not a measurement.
{"formula": "Cu2O", "space_group": "Pn-3m", "property": "a dopant's or impurity's charge states, levels and formation energy", "of": {"defect": "Zn on Cu's site"}, "series": ["Guests on Cu's site in Cu2O (Pn-3m)", "Zn on Cu's site in different crystals"], "results": {"r²SCAN": {"method": {"name": "r²SCAN supercell at one k-point, searched from several starting structures in PBEsol, corrected for its size, and set against HSE06's band edges, with the energies of the states that are stable or nearly so from a larger supercell of 120 atoms", "program": "VASP 6.6.1 for the supercells and the alignment of the band edges, and our DFT code for the host's permittivities, gap in HSE06 and competing phases, with our own scripts for the search, the relaxations and the size correction", "known_error": "As it's run here, 16 levels of single donors were 0.12 eV from measured ones on average, or 39% of their mean depth. It gave no value for 4 more, which may be the harder ones. The tests of the method as it's run here weren't blind: the calculation, and our rules for which values count, were refined after results on those cases had been seen, though nothing was fitted to them. With earlier builds and no larger supercell, a blind test missed our pass mark on 20 donors, whose depths were 0.15 eV from measured ones on average (75% of the mean depth). Formation energies were checked only for 8 interstitial 3d metals in Si, and were 0.43 eV (16%) from measured ones on average, and mostly too low.", "formation_energies": "They are VASP's, all lowered by 0.03 eV, which is our DFT code's difference from it on single points at a charge of +1, each with its own elements. That is because VASP's PAW files here are lighter."}, "values": {"host_band_gap_in_HSE06_eV": 2.03, "stable_charges": [1, 0], "further_charges_may_be_stable": true, "transition_levels": [{"charges": "+1/0", "above_valence_band_eV": 1.3, "below_conduction_band_eV": 0.73}], "formation_energy_with_fermi_level_at_valence_band_top_eV": {"+1": 0.66, "0": 1.97}, "formation_energy_with_fermi_level_in_mid_gap_eV": 1.68, "growth_for_these_energies": {"favours_the_defect": "most", "chemical_potentials_from_elements_at_0_K_eV": {"Zn": -1.71, "Cu": 0.0}, "in_equilibrium_with": ["the phases into which the crystal would decompose, in its place", "solid CuO from the Materials Project", "solid ZnO from the Materials Project"]}, "unpaired_electrons": {"+1": 0, "0": 1}}, "bader_charges": {"method": "Bader's partition of r²SCAN's density in our DFT code, on VASP's structures and spins, in units of e. They are usually much smaller than formal charges.", "by_the_cell's_charge": {"+1": {"guest": 0.99, "atom_that_it_replaces": 0.57, "nearest_neighbours": [{"element": "O", "count": 2, "mean_charge": -1.16, "in_the_perfect_crystal": -1.15}]}, "0": {"guest": 0.76, "atom_that_it_replaces": 0.57, "nearest_neighbours": [{"element": "O", "count": 2, "mean_charge": -1.17, "in_the_perfect_crystal": -1.15}]}, "−1": {"guest": 0.6, "atom_that_it_replaces": 0.57, "nearest_neighbours": [{"element": "O", "count": 2, "mean_charge": -1.17, "in_the_perfect_crystal": -1.15}]}}}, "second_code": {"method": "Our DFT code repeated the stable states in r²SCAN as single points on VASP's structures and spins, with its own PAW files and its own energies of the elements. It then searched each for a lower electronic state, with the spin free and the atoms held. The structures, the band edges, any change in a larger supercell and any hydrogen-like estimate are taken from the first calculation, so those aren't checked.", "levels_above_valence_band": {"(+1/0)": {"VASP_eV": 1.3, "dft_eV": 1.33, "difference_as_percent_of_the_gap": 1.2}}, "formation_energy_from_the_elements_in_mid_gap": {"VASP_eV": 0.0, "dft_eV": -0.03}, "search_by_charge": {"+1": "It found no state more than 0.05 eV lower.", "0": "It found no state more than 0.05 eV lower.", "−1": "It found no state more than 0.05 eV lower."}}, "g0w0": {"method": "Our DFT code ran G₀W₀ from r²SCAN, without spin–orbit coupling, on the host's own cell, with a k-mesh of 4×4×4, and on the defect's closed shells, with the supercell's 54 sites and one k-point. A closed shell's quasiparticle gives the level with the atoms held, and our own code corrects that for the cell's size, taking its charge as a point. VASP's energy of the relaxation that follows is added where an electron leaves, and subtracted where one arrives. A level that takes several electrons at once is the mean of its steps. These levels weren't converged in the cell's size or checked against measurements, and a d or f level can depend strongly on the functional from which G₀W₀ starts.", "host's_gap_eV": 1.7, "levels": {"(+1/0)": {"r²SCAN's_level_as_percent_of_HSE06's_gap": 64, "G₀W₀'s_level_above_its_valence_band_eV": 1.07, "as_percent_of_its_gap": 63, "steps": [{"from_charge": 1, "to_charge": 0, "G₀W₀'s_level_with_the_atoms_held_eV": 1.21, "r²SCAN's_relaxation_energy_eV": 0.13, "change_in_a_larger_supercell_eV": -0.01}]}}}}, "HSE06": {"method": {"name": "HSE06 supercell at one k-point, with the atoms relaxed from where r²SCAN left them after a search in PBEsol, and corrected for its size, with r²SCAN's changes of energy in a larger supercell of 120 atoms", "program": "Our DFT code, after the semilocal runs in VASP 6.6.1, with our own scripts for the search, the relaxations and the size correction", "known_error": "As it's run here, 19 levels of single donors were 0.10 eV from measured ones on average, or 32% of their mean depth. It gave no value for 1 more, which may be the harder ones. The tests of the method as it's run here weren't blind: the calculation, and our rules for which values count, were refined after results on those cases had been seen, though nothing was fitted to them. With an earlier build of VASP, no larger supercell and the atoms held, a blind test missed our pass mark on 20 donors, whose depths were 0.13 eV from measured ones on average (59% of the mean depth)."}, "values": {"host_band_gap_eV": 2.03, "stable_charges": [1, 0, -1], "transition_levels": [{"charges": "+1/0", "above_valence_band_eV": 1.37, "below_conduction_band_eV": 0.66}, {"charges": "0/-1", "above_valence_band_eV": 1.92, "below_conduction_band_eV": 0.11}]}}, "DD-RSH-CAM": {"method": {"name": "DD-RSH-CAM supercell at one k-point, with the atoms relaxed from where r²SCAN left them after a search in PBEsol, and corrected for its size, with r²SCAN's changes of energy in a larger supercell of 120 atoms", "program": "Our DFT code, after the semilocal runs in VASP 6.6.1, with our own scripts for the search, the relaxations and the size correction", "known_error": "As it's run here, 20 levels of single donors were 0.15 eV from measured ones on average, or 50% of their mean depth, and mostly too deep. The tests of the method as it's run here weren't blind: the calculation, and our rules for which values count, were refined after results on those cases had been seen, though nothing was fitted to them. With an earlier build of VASP, no larger supercell and the atoms held, a blind test missed our pass mark on 17 donors, whose depths were 0.19 eV from measured ones on average (79% of the mean depth)."}, "values": {"host_band_gap_eV": 2.34, "stable_charges": null, "transition_levels": [{"charges": "+1/0", "above_valence_band_eV": null, "below_conduction_band_eV": null}]}}}, "formation_energy_from_the_elements_in_mid_gap": {"about": "The guest comes from its element at 0 K, and any atom that it replaces returns to its own, so no compound limits their chemical potentials. The Fermi level is in the middle of HSE06's gap, and each method has its own lowest charge there. The elements have r²SCAN's structures and magnetic orders in each method, but for weak moments and moves worth under 0.05 eV, and any change that r²SCAN found in a larger supercell is added in each. Unless it's noted otherwise, the r²SCAN and rev-vdW-DF2 values are VASP's, shifted by our DFT code's difference from it on single points in r²SCAN. The HSE06 value comes from the same code and supercells as its levels, with no dispersion forces. The rev-vdW-DF2 value comes from single points in VASP on r²SCAN's structures and spins, at each charge within 0.5 eV of the lowest in r²SCAN. HSE06's and rev-vdW-DF2's formation energies haven't been checked against measurements.", "r²SCAN": {"program": "VASP, shifted towards our DFT code", "charge": 1, "energy_eV": -0.03}, "HSE06": {"program": "our DFT code", "charge": 1, "energy_eV": 0.31, "by_charge_with_fermi_level_at_valence_band_top_eV": {"+1": -0.7, "0": 0.67, "−1": 2.59}}, "rev-vdW-DF2": {"program": "VASP, shifted towards our DFT code", "charge": 1, "energy_eV": 0.04}, "agreement": {"on_the_sign": "too near zero to tell", "spread_eV": 0.34, "spread_as_percent_of_the_mean_size": 268}}, "explaining_quantities": {"about": "These are for the first supercell, and the charges that came out stable, except those whose energy is only an estimate. Each functional relaxes from the last one's structure, and stops once it's predicted to gain under 8 meV more (16 in r²SCAN, after its first step), so distances may be a few hundredths of an Å off its own minimum, or still the last one's. One k-point can split bonds that should be equal, by as much as 6% for a soft centre in a narrow gap, and so a splitting of that size doesn't show a real distortion. A guest's move off its site may be false too. Orbitals are Kohn–Sham ones at the supercell's one k-point, which misses the band edges, and count from that functional's own valence-band top with no correction for the cell's charge, so they aren't transition levels. The nearest atoms needn't all be bonded.", "host_band_edges_on_r²SCAN's_structure_with_the_mean_potentials_aligned": {"r²SCAN": {"valence_band_top_eV": 0.0, "conduction_band_bottom_eV": 0.79}, "HSE06": {"valence_band_top_eV": -0.82, "conduction_band_bottom_eV": 1.21}}, "host_static_permittivity_in_r²SCAN_principal_values": [9.2, 9.2, 9.2], "r²SCAN": {"moments_and_shares": "within VASP's atomic spheres", "nearest_atoms_of_the_replaced_atom_Å": {"O": [1.84, 1.84]}, "by_charge": {"+1": {"no_atom_moved_in_this_functional": true, "nearest_atoms_Å": {"O": [1.89, 1.89]}, "guest_off_its_site_Å": 0.47, "largest_move_of_a_host_atom_Å": 0.09, "the_cell's_moment_μB": 0, "highest_filled_orbital": {"eV": -0.18, "percent_on_the_guest": 0}, "lowest_empty_orbital": {"eV": 0.74, "percent_on_the_guest": 10}}, "0": {"no_atom_moved_in_this_functional": true, "nearest_atoms_Å": {"O": [1.95, 1.95]}, "guest_off_its_site_Å": 0.66, "largest_move_of_a_host_atom_Å": 0.18, "the_cell's_moment_μB": 1, "moment_on_the_guest_μB": 0.1, "highest_filled_orbital": {"eV": 0.66, "percent_on_the_guest": 12}, "lowest_empty_orbital": {"eV": 0.92, "percent_on_the_guest": 8}}, "-1": {"is_settled": false, "no_atom_moved_in_this_functional": true, "nearest_atoms_Å": {"O": [1.98, 2.0]}, "guest_off_its_site_Å": 0.72, "largest_move_of_a_host_atom_Å": 0.24, "the_cell's_moment_μB": 0, "highest_filled_orbital": {"eV": 0.86, "percent_on_the_guest": 9}, "lowest_empty_orbital": {"eV": 1.44, "percent_on_the_guest": 6}}}}, "HSE06": {"moments_and_shares": "Hirshfeld's and Voronoi's, in our DFT code", "nearest_atoms_of_the_replaced_atom_Å": {"O": [1.84, 1.84]}, "by_charge": {"+1": {"nearest_atoms_Å": {"O": [1.85, 1.85]}, "guest_off_its_site_Å": 0.2, "largest_move_of_a_host_atom_Å": 0.06, "the_cell's_moment_μB": 0, "highest_filled_orbital": {"eV": -0.19, "percent_on_the_guest": 0}, "lowest_empty_orbital": {"eV": 1.97, "percent_on_the_guest": 14}}, "0": {"nearest_atoms_Å": {"O": [1.95, 1.95]}, "guest_off_its_site_Å": 0.62, "largest_move_of_a_host_atom_Å": 0.2, "the_cell's_moment_μB": 1, "moment_on_the_guest_μB": 0.18, "highest_filled_orbital": {"eV": 1.11, "percent_on_the_guest": 20}, "lowest_empty_orbital": {"eV": 2.16, "percent_on_the_guest": 13}}, "-1": {"nearest_atoms_Å": {"O": [2.02, 2.03], "Cu": [2.52]}, "guest_off_its_site_Å": 0.62, "largest_move_of_a_host_atom_Å": 0.31, "the_cell's_moment_μB": 0, "highest_filled_orbital": {"eV": 1.46, "percent_on_the_guest": 18}, "lowest_empty_orbital": {"eV": 2.63, "percent_on_the_guest": 3}}}}, "DD-RSH-CAM": {"moments_and_shares": "Hirshfeld's and Voronoi's, in our DFT code", "nearest_atoms_of_the_replaced_atom_Å": {"O": [1.84, 1.84]}, "by_charge": {"+1": {"is_settled": false, "nearest_atoms_Å": {"O": [1.85, 1.85]}, "guest_off_its_site_Å": 0.15, "largest_move_of_a_host_atom_Å": 0.06, "the_cell's_moment_μB": 0, "highest_filled_orbital": {"eV": -0.14, "percent_on_the_guest": 0}, "lowest_empty_orbital": {"eV": 2.36, "percent_on_the_guest": 13}}, "0": {"is_settled": false, "nearest_atoms_Å": {"O": [1.95, 1.95]}, "guest_off_its_site_Å": 0.55, "largest_move_of_a_host_atom_Å": 0.18, "the_cell's_moment_μB": 1, "moment_on_the_guest_μB": 0.11, "highest_filled_orbital": {"eV": 1.38, "percent_on_the_guest": 22}, "lowest_empty_orbital": {"eV": 3.14, "percent_on_the_guest": 9}}}}}, "structure": {"host": {"relaxed_in": "r²SCAN", "relaxed_by": "our DFT code", "origin_choice": 2, "cell": {"a": 4.247}, "sites": [["Cu", "4b", 0, 0, 0], ["O", "2a", 0.25, 0.25, 0.25]], "starting_structure": "a measured one from the Crystallography Open Database"}, "defect_in_r²SCAN": {"supercell_vectors_Å": [[0.0, -4.247, -8.493], [-8.493, 0.0, 4.247], [-4.247, 8.493, 0.0]], "the_16_nearest_atoms_from_the_guest_by_charge_Å": {"+1": [["O", 1.43, 0.75, 0.97], ["O", -0.68, -1.37, -1.11], ["Cu", -1.79, 1.84, -0.06], ["Cu", -1.78, -0.26, 2.01], ["Cu", 0.44, 1.85, 2.08], ["Cu", 0.33, 1.84, -2.14], ["Cu", -1.77, -0.35, -2.22], ["Cu", -1.78, -2.45, -0.1], ["Cu", 2.5, 1.85, -0.06], ["O", -2.88, 0.78, 0.98], ["O", -0.72, 2.92, -1.08], ["Cu", 0.36, -2.42, 2.05], ["Cu", 2.49, -0.32, 2.04], ["Cu", 0.39, -2.42, -2.19], ["Cu", 2.49, -0.28, -2.2], ["O", -0.71, -1.32, 3.06]], "0": [["O", -0.41, -1.53, -1.13], ["O", 1.64, 0.53, 0.91], ["Cu", -1.74, 1.8, -0.04], ["Cu", -1.7, -0.36, 2.0], ["Cu", 0.65, 1.67, 2.02], ["Cu", -1.53, -0.52, -2.22], ["Cu", 0.43, 1.76, -2.16], ["Cu", -1.55, -2.58, -0.15], ["O", -2.84, 0.72, 1.01], ["O", -0.62, 2.85, -1.09], ["Cu", 2.66, 1.71, -0.06], ["Cu", 0.5, -2.58, 2.05], ["Cu", 2.69, -0.51, 1.99], ["O", -0.61, -1.46, 3.01], ["Cu", 0.6, -2.56, -2.26], ["Cu", 2.64, -0.38, -2.24]], "-1, not settled": [["O", -0.32, -1.57, -1.17], ["O", 1.72, 0.48, 0.88], ["Cu", -1.71, 1.81, -0.04], ["Cu", -1.68, -0.37, 2.0], ["Cu", 0.7, 1.62, 1.97], ["Cu", -1.46, -0.54, -2.24], ["Cu", 0.46, 1.76, -2.2], ["Cu", -1.48, -2.61, -0.19], ["O", -2.83, 0.73, 1.02], ["O", -0.58, 2.86, -1.13], ["Cu", 2.75, 1.67, -0.06], ["Cu", 0.54, -2.62, 2.06], ["O", -0.58, -1.5, 3.0], ["Cu", 2.8, -0.53, 1.96], ["Cu", 0.65, -2.6, -2.31], ["Cu", 2.7, -0.41, -2.29]]}}}, "notes": {"on all the methods": ["Charges from +1 to −1 were calculated, in a supercell of 54 atoms whose images lie 9.5 Å apart. There, at one mean-value k-point, away from Γ, VASP relaxed 39 defect structures with PBEsol, and then, with r²SCAN, the best at each charge that the defect held. A relaxation stops, often at its first step in the second functional, once it is predicted to gain under 4 meV more in the first or 8 meV in the second (16 after its first step), and that gain is counted. One that runs out of steps may have up to 50 meV left. The size correction (after Kumagai and Oba) uses a static permittivity of 9.2. Of the structures in PBEsol, 28 began from random distortions, at charges of +1, 0 and −1. Where PBEsol left other forms near the best there, the lowest few were relaxed in r²SCAN too. That stage found no clearly lower state that is counted.", "Only the nearest neighbours are listed, so longer bonds may be left out.", "Every value leaves out spin–orbit coupling, which in r²SCAN narrows the host's gap by 0.09 eV (11%).", "The host was relaxed with its symmetry kept. On a coarser k-mesh that both codes took, VASP's gap with the supercell's PAW files differs from our DFT code's in HSE06 by +0.007 eV (+0.4%), and in DD-RSH-CAM by +0.018 eV (+0.8%).", "DD-RSH-CAM's share of exact exchange comes from the electronic permittivity in r²SCAN, and wasn't made self-consistent.", "The search can still miss a lower structure. In 91 settled defects of a random sample, twelve further random starting structures at each charge that they held lowered the least energy at some Fermi level by over 0.1 eV in 11, in r²SCAN's first supercell. The median of those falls was 0.4 eV (17% of the gap), and the largest 1.9 eV. Counting unstable charges too, 27 of 424 states fell by over 0.1 eV. This record's values include no such further random structures.", "To scale any error here, 0.1 eV is 4.9% of this crystal's gap in HSE06. The tests and other runs of ours that the methods' notes cite mostly used earlier builds of the programs."], "on r²SCAN": ["Aligned by the mean electrostatic potential, HSE06's valence-band top lies 0.82 eV below r²SCAN's, and its conduction-band bottom 0.42 eV above r²SCAN's, whose gap is 0.79 eV with the supercell's settings. Unless it is said below, a deep level stays put while those edges move, so its depth changes by that edge's shift.", "With r²SCAN, VASP also relaxed the states that are stable or nearly so in a larger supercell, of 120 atoms whose images lie 12.7 Å apart, and corrected them likewise. That changed their energies by +0.02 eV at +1, +0.01 eV at 0 and −0.11 eV at −1. The results include those changes, while the structures and the relaxation that follows a capture are the first cell's. Any other charge takes the change of the nearest one that was repeated. Counting from the valence-band top, the first cell alone gave (+1/0) at 1.31 eV; (0/−1) at 1.89 eV. Not all of that is settled. A still larger cell might move (0/−1) by up to as much again, either way.", "At a charge of +1, it has 2 O at 1.89 Å, where Cu had 2 O at 1.84 Å, and lies 0.5 Å off the site. At a charge of 0, with one unpaired electron and 37% of the atoms' spin on two Cu and one Zn, it has 2 O at 1.95 Å, where Cu had 2 O at 1.84 Å, and lies 0.7 Å off the site. At a charge of −1, it has 2 O at 1.99 Å, where Cu had 2 O at 1.84 Å, and lies 0.7 Å off the site.", "These energies put the crystal 34 meV per atom above its competing phases of other formulas, so it is taken as level with them, which narrows the chemical potentials' range or fixes them.", "At a charge of 0 the defect can capture a hole from the valence-band top, which frees 1.30 eV. By the forces that set off that motion, the phonons' mean energy is 39 meV. That makes the band 0.14 eV wide at half its height in the cold, and 0.18 eV at 300 K. The two states' parabolas cross 3.9 eV up, which is the classical barrier to capture without light. Any error in HSE06's gap passes into these energies. Stiff modes rule the phonons' mean energy, and far softer ones the atoms' motion, so that Huang–Rhys factor can't be trusted. In our tests of an earlier version of this method in GaN, emission peaks were 0.15 to 0.9 eV too low, or 4 to 26% of its gap.", "The energy at a charge of −1 turns on whether one of its orbitals shifts with a band edge from r²SCAN to HSE06, so neither that nor its levels are settled. Whether a charge more negative than 0 is stable isn't known, since that turns on an energy that this method can't give.", "These numbers aren't settled, and are only for information. With the Fermi level at the valence-band top, the formation energy came out at 3.74 eV at a charge of −1. Counted from the valence-band top, the runs put the level (0/−1) at 1.77 eV.", "O₂ is taken as no richer than at 1000 K and 1 bar, and all else is at 0 K.", "The chemical potentials rest on energies at 0 K in r²SCAN, by our DFT code, of the elements, the host and any competing phases, each relaxed within its symmetry and searched for lower magnetic states in small cells. Those phases were picked from lists of known and predicted crystals by earlier calculations and learned potentials' estimates, so one may have been missed. Unmeasured cells that seem to be only the host with a little of the guest weren't counted."], "on HSE06": ["Our DFT code then relaxed the perfect cell and three of the defect's structures in HSE06, on the same lattice. The perfect cell's atoms hardly moved. The valence-band top is the perfect cell's highest level, moved by HSE06's step from its k-point to the true top, and the gap of 2.0 eV is HSE06's by our DFT code.", "At each structure's end our DFT code searched for a lower electronic state, with the net spin free. The atoms were held in that search, so it can miss a state that is lower only once they have moved. For the states that count it found none more than 0.03 eV lower.", "With r²SCAN, VASP also relaxed the states that are stable or nearly so in a larger supercell, of 120 atoms whose images lie 12.7 Å apart, and corrected them likewise. That changed their energies by +0.02 eV at +1, +0.01 eV at 0 and −0.11 eV at −1. HSE06 wasn't run in that cell, and its energies at those charges are given the same changes. A still larger cell might move a level by up to as much again, either way. Any other charge takes the change of the nearest one that was repeated.", "Counting from the valence-band top, the study from r²SCAN's energies, in the same gap, has (+1/0) at 1.30 eV; (0/−1) at 1.77 eV. Not all of that study's levels are settled.", "At a charge of +1, it has 2 O at 1.85 Å, where Cu had 2 O at 1.84 Å. At a charge of 0, with one unpaired electron and 48% of the atoms' spin on two Cu and one Zn, it has 2 O at 1.95 Å, where Cu had 2 O at 1.84 Å, and lies 0.6 Å off the site. At a charge of −1, it has 2 O at 2.03 Å, where Cu had 2 O at 1.84 Å, and lies 0.6 Å off the site.", "The defect's own relaxation in HSE06 gained 0.06 eV at +1, 0.04 eV at 0 and 0.12 eV at −1.", "By the forces that set off that motion, the phonons' mean energy is 42 meV. That makes the band 0.27 eV wide at half its height in the cold, and 0.33 eV at 300 K. The two states' parabolas cross 0.90 eV up, which is the classical barrier to capture without light. Any error in HSE06's gap passes into these energies. Stiff modes rule the phonons' mean energy, and far softer ones the atoms' motion, so that Huang–Rhys factor can't be trusted. This hybrid's light, as it's calculated here, wasn't checked against measurement.", "The level (0/−1) lies so near the conduction-band bottom that the charge −1 may not be stable."], "on DD-RSH-CAM": ["Our DFT code then relaxed the perfect cell and three of the defect's structures in DD-RSH-CAM, on the same lattice. The perfect cell's atoms hardly moved. The valence-band top is the perfect cell's highest level, moved by DD-RSH-CAM's step from its k-point to the true top, and the gap of 2.3 eV is DD-RSH-CAM's by our DFT code. DD-RSH-CAM's share of exact exchange falls from 100% at short range to 12% at long range, which is the inverse of the crystal's electronic permittivity, and is half way between at 0.3 Å. In our tests DD-RSH-CAM gives Cu₂O its measured gap, but makes those of CuCl, CuBr and CuI 0.5 to 0.8 eV too wide.", "At each structure's end our DFT code searched for a lower electronic state, with the net spin held, since that search didn't finish in the perfect cell. The atoms were held in that search, so it can miss a state that is lower only once they have moved. For the states that count it found none more than 0.03 eV lower.", "With r²SCAN, VASP also relaxed the states that are stable or nearly so in a larger supercell, of 120 atoms whose images lie 12.7 Å apart, and corrected them likewise. That changed their energies by +0.02 eV at +1, +0.01 eV at 0 and −0.11 eV at −1. DD-RSH-CAM wasn't run in that cell, and its energies at those charges are given the same changes. A still larger cell might move a level by up to as much again, either way. Any other charge takes the change of the nearest one that was repeated.", "As the Fermi level rises through the gap, the defect's charge seems to go from +1 to 0. (+1/0) isn't settled, and came out 1.47 eV above the valence-band top and 0.87 eV below the conduction-band bottom. No negative state was found to be stable in the gap (though the crossing (0/−1) lies only 0.22 eV inside the conduction band).", "Counting from the valence-band top, the study from r²SCAN's energies, in HSE06's gap of 2.0 eV, has (+1/0) at 1.30 eV; (0/−1) at 1.77 eV. That puts (+1/0) 0.73 eV and (0/−1) 0.26 eV below HSE06's conduction-band bottom. Not all of that study's levels are settled.", "At a charge of +1, it has 2 O at 1.85 Å, where Cu had 2 O at 1.84 Å. At a charge of 0, with one unpaired electron, it has 2 O at 1.95 Å, where Cu had 2 O at 1.84 Å, and lies 0.5 Å off the site.", "The defect's own relaxation in DD-RSH-CAM gained 0.10 eV at +1, 0.08 eV at 0 and 0.15 eV at −1.", "The following capture's numbers are only for information, and aren't settled, since its level isn't. At a charge of 0 the defect can capture a hole from the valence-band top, which frees 1.47 eV. The atoms then move, by 5.1 amu^½ Å in mass-weighted distance, and give 0.38 eV to phonons, so the emission peaks at 1.09 eV. By the forces that set off that motion, the phonons' mean energy is 47 meV, and so the Huang–Rhys factor is 8.1. That makes the band 0.31 eV wide at half its height in the cold, and 0.37 eV at 300 K. The two states' parabolas cross 0.78 eV up, which is the classical barrier to capture without light. Any error in DD-RSH-CAM's gap passes into these energies."]}, "run_times": ["HSE06 single point, with a search for lower states, in our DFT code, 2 runs (54 atoms): 140 to 450 s each on 8 vCPUs (AMD EPYC).", "HSE06 relaxation, with a search for lower states, in our DFT code, 4 runs (54 atoms): 210 to 796 s each on 8 vCPUs (AMD EPYC, Intel Xeon).", "HSE06 band edges of the host in our DFT code (6 atoms): 7 s on 16 vCPUs (AMD EPYC).", "DD-RSH-CAM single point, with a search for lower states, in our DFT code, 2 runs (54 atoms): 193 to 2,666 s each on 8 vCPUs (AMD EPYC).", "DD-RSH-CAM relaxation, with a search for lower states, in our DFT code, 4 runs (54 atoms): 334 to 2,256 s each on 8 vCPUs (AMD EPYC, Intel Xeon).", "DD-RSH-CAM band edges of the host in our DFT code (6 atoms): 8 s on 16 vCPUs (AMD EPYC).", "HSE06 single point of a reference in our DFT code, 2 runs (1 to 2 atoms): 28 to 38 s each on 8 vCPUs (AMD EPYC).", "r²SCAN single point, with a search for lower states, in our DFT code, 4 runs (54 atoms): 55 to 226 s each on 8 vCPUs (AMD EPYC, Intel Xeon).", "r²SCAN single point of a reference in our DFT code, 2 runs (1 to 2 atoms): 4 to 6 s each on 8 vCPUs (AMD EPYC).", "G₀W₀ of the host in our DFT code (6 atoms): 28 s on 16 vCPUs (Intel Xeon).", "G₀W₀ of a doped supercell in our DFT code (54 atoms): 63 s on 16 vCPUs (Intel Xeon)."]}